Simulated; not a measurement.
{"formula": "KH4C2PO6", "space_group": "P2_1", "property": "relaxed structure and formation energy", "method": {"name": "r²SCAN", "program": "dft", "known_error": "On oxides and halides in our tests, it missed measured formation enthalpies by 0.07 eV per atom and volumes by 1% on average. Its competing phases and elements may have used one too. Put on one zero, their energies agreed within 0.13 meV per atom in nine of ten, but about one magnetic run in fifty ended in another state."}, "notes": ["A learned potential took the relaxation's first steps, and DFT finished it. No distortion of lower symmetry was looked for, except any that an order of spins or orbitals brings, so the crystal may be unstable against one.", "The hull is built from a list of measured and predicted phases of these elements, in the same method. Most of those were relaxed by a learned potential and then loosely by DFT, which in a few left the potential's cell as it was.", "The formation energy leaves out zero-point energy, which matters with so much hydrogen.", "An organic compound can lie far above the hull and still keep, since its bonds change only over high barriers.", "A label such as H1 counts that element's sites, in the structure's order.", "The formation energy is relative to bcc K, H₂ molecules, graphite, black P (measured enthalpies usually start from red P or else from white P, which lies higher) and O₂ molecules.", "Our list of phases has no other structure of this formula, so none was compared.", "The gap in r²SCAN is typically 20 to 30% too narrow, by our tests."], "values": {"formation_energy_eV_per_atom": -1.391, "energy_above_hull_meV_per_atom": 101, "cohesive_energy_eV_per_atom": 4.67, "band_gap_eV": 5.75, "gap_is_direct": false, "least_direct_gap_eV": 5.81, "density_g_per_cm3": 2.11, "volume_Å3_per_atom": 10.94, "magnetic_order": "none", "dimensions_of_bonding": 3, "is_polar": true, "nearest_neighbours_Å": {"H–O": 1.03, "H–C": 1.09, "C–O": 1.23, "P–O": 1.5, "K–O": 2.7}, "neighbours": {"K": "8 O at 2.70 to 3.15 Å [1 more O at 3.46 Å]", "H1 and H4": "1 O at 1.03 to 1.04 Å, facing 1 O at 1.47 to 1.48 Å (O–H···O 174 to 175°)", "H2 and H3": "1 C at 1.09 Å", "C1": "2 O at 1.23 and 1.30 Å (124° apart) and 1 C at 1.51 Å", "C2": "2 H at 1.09 Å (108° apart), 1 O at 1.42 Å and 1 C at 1.51 Å (O–C–C 111°)", "P": "4 O at 1.50 to 1.60 Å", "O1": "1 H at 1.04 Å and 1 C at 1.30 Å", "O2": "1 C at 1.23 Å and 3 K (1 at 2.83, 1 at 2.89 and 1 at 3.04 Å)", "O3": "1 H at 1.48 Å (bonded to another atom), 1 P at 1.51 Å and 2 K at 2.70 and 3.15 Å", "O4": "1 C at 1.42 Å and 1 P at 1.60 Å (C–O–P 120°)", "O5": "1 H at 1.47 Å (bonded to another atom), 1 P at 1.50 Å and 2 K at 2.78 and 2.99 Å", "O6": "1 H at 1.03 Å, 1 P at 1.57 Å and 1 K at 2.77 Å"}, "shortest_distances_of_other_pairs_Å": {"K–C": 3.34, "K–P": 3.47}, "lowest_mixture_of_other_formulas": [{"formula": "KH2PO4", "space_group": "Fdd2", "share_of_atoms": 0.571, "formation_energy_eV_per_atom": -1.964, "structure_is_from": "the Materials Project"}, {"formula": "H2O", "space_group": "Cmc2_1", "share_of_atoms": 0.214, "formation_energy_eV_per_atom": -1.045, "structure_is_from": "the Materials Project"}, {"formula": "CO2", "space_group": "Pa-3", "share_of_atoms": 0.107, "formation_energy_eV_per_atom": -1.365, "structure_is_from": "the Materials Project"}, {"formula": "C", "share_of_atoms": 0.107}], "energy_above_that_mixture_meV_per_atom": 101}, "measured": ["Measured at 90 K: a = 7.842 Å, b = 4.577 Å, c = 8.560 Å and β = 100.04° (Mermer and Starynowicz, Acta Crystallographica B, 2012; COD 2105299). The relaxed volume is 1.2% larger. In the measured cell, the relaxed fractional coordinates put every atom within 0.08 Å of its measured place.", "Measured: volume 10.80 Å³/atom (90 K, diffraction).", "Measured: volume 10.99 Å³/atom (diffraction)."], "structure": {"cell": {"a": 7.89, "b": 4.591, "c": 8.589, "beta": 100.09}, "sites": [["K", "2a", 0.2136, 0, 0.0305], ["H", "2a", 0.0492, 0.3714, 0.7137], ["H", "2a", 0.2142, 0.2611, 0.4991], ["H", "2a", 0.3813, 0.3989, 0.4077], ["H", "2a", 0.4781, 0.1029, 0.792], ["C", "2a", 0.1343, 0.5863, 0.33], ["C", "2a", 0.2691, 0.4602, 0.4583], ["P", "2a", 0.3692, 0.5536, 0.7617], ["O", "2a", 0.0579, 0.8196, 0.3699], ["O", "2a", 0.1012, 0.4705, 0.199], ["O", "2a", 0.2129, 0.4367, 0.8205], ["O", "2a", 0.318, 0.6643, 0.583], ["O", "2a", 0.4549, 0.8095, 0.8524], ["O", "2a", 0.4941, 0.8078, 0.2454]], "relaxed_in": "r²SCAN", "before_relaxation": {"source": "a measured one from the Crystallography Open Database", "space_group": "P2_1", "cell": {"a": 7.842, "b": 4.577, "c": 8.56, "beta": 100.04}, "sites": [["K", "2a", 0.212, 0, 0.0307], ["H", "2a", 0.0502, 0.3729, 0.7193], ["H", "2a", 0.2103, 0.2522, 0.4912], ["H", "2a", 0.3869, 0.3853, 0.4134], ["H", "2a", 0.4727, 0.1022, 0.7868], ["C", "2a", 0.1351, 0.5849, 0.3294], ["C", "2a", 0.2702, 0.4563, 0.4587], ["P", "2a", 0.3701, 0.5532, 0.7619], ["O", "2a", 0.0596, 0.8203, 0.369], ["O", "2a", 0.102, 0.469, 0.1982], ["O", "2a", 0.2127, 0.4393, 0.8212], ["O", "2a", 0.3186, 0.6628, 0.5831], ["O", "2a", 0.4559, 0.8096, 0.8528], ["O", "2a", 0.4934, 0.807, 0.2439]]}}, "notes_on_the_results": {"notes": ["No moments survive from a start with parallel spins.", "The band gap is indirect, from Γ to the zone-boundary point k = (0.5, 0, −0.5). The least direct gap lies at a point near k = (0.24, 0, −0.28). Here k is in the reciprocal axes of the conventional cell."]}, "run_times": {"relaxation_and_ground_state": ["The learned potential PET-MAD, first guess at the structure, which DFT may not use (28 atoms): 13 s on 4 vCPUs (Intel Xeon).", "r²SCAN single point, 2 runs (28 atoms): 12 s (32 k-points, spin-polarised) and 15 s (120 k-points) on 16 vCPUs (AMD EPYC).", "r²SCAN relaxation (28 atoms, 32 k-points, 10 steps): 18 s on 16 vCPUs (AMD EPYC).", "r²SCAN single point with band energies, 2 runs (28 atoms, 32 k-points): 10 s (bands at 21 k-points) and 16 s (bands at 92 k-points) on 16 vCPUs (AMD EPYC).", "r²SCAN single point with band energies (28 atoms, 32 k-points, bands at 10 k-points): 16 s on 4 vCPUs (AMD EPYC).", "Together these used 21 vCPU-minutes."]}}